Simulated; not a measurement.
{"formula": "ZnInMoF6", "space_group": "P312", "property": "magnetocrystalline anisotropy and orbital moments", "method": {"name": "r²SCAN with spin–orbit coupling, in the projected form, by second variation", "program": "dft", "known_error": "On insulators with first-row d³ or high-spin d⁵ ions in our tests, it missed the measured anisotropy by up to 0.35 meV per magnetic atom. On eight of those in the DFT code, second variation missed by up to 0.13 meV, which was half of that crystal's measured value, and gave the wrong sign for one with a tiny anisotropy. r²SCAN has no unique form for spins that can tilt. On 60 random magnets with small cells, in the DFT code but with older PAW data and coarser k-meshes, the spin–orbit part in its multicollinear form, which we trust less, differed from the projected form's by a median of 21%, and had the other sign for 6. In the projected form, second variation came within 10% of self-consistent runs for 56 of the 58 of those that had both."}, "notes": ["These values belong to the calculated collinear order, which may well not be the real one, and another order would have others.", "The anisotropy field is 2K/M, the magnetic hardness is √(K/μ₀M²), and the bound on the energy product is for a coercivity as large as that field.", "With 4d and 5d ions we have set three insulators against measurements, whose sizes are uncertain by a factor of two or three. For SrRu₂O₆ and NaOsO₃ r²SCAN gave the measured easy axis, but a smaller size, by up to about five times, or fifteen with canting left out. For (NH₄)₂ReF₆, with rubidium standing in for its ammonium, it gave about twice the size that a powder's susceptibility suggests, and the other sign.", "The anisotropy is for 0 K, and includes the dipolar energy. We haven't tested the orbital moments against measurements.", "The remaining notes are on the crystal's structure and ground state.", "The gap in r²SCAN+U may be too narrow, but a U on Mo or W can also open a gap in a crystal that is really a metal.", "r²SCAN+U can choose the wrong magnetic order, or give one to a crystal that really has none."], "caution": "The crystal's structure or ground state is in some doubt; see the notes after the results.", "structure": {"cell": {"a": 5.499, "c": 5.883}, "sites": [["Zn", "1a", 0, 0, 0], ["In", "1d", "1/3", "2/3", 0.5], ["Mo", "1e", "2/3", "1/3", 0], ["F", "6l", 0.3293, 0.0308, 0.1842]], "relaxed_in": "r²SCAN+U (U = 2.7 eV on Mo)", "starting_structure": "a calculated one from the Alexandria database"}, "values": {"anisotropy_constant_MJ_per_m3": 0.78, "anisotropy_energy_meV_per_magnetic_atom": 0.75, "easy_axis": "c", "direction_is_clear_of_the_known_error": true, "anisotropy_field_T": 8.7, "magnetic_hardness_parameter": 4.37, "bound_on_the_energy_product_kJ_per_m3": 10, "spin_magnetisation_T": 0.23, "orbital_moments_μB": {"spins along c": {"Mo": -0.075}, "spins along [1 −1 0]": {"Mo": -0.067}}}, "ground_state": {"method": "r²SCAN+U", "program": "dft", "energy_above_hull_meV_per_atom": 63, "magnetic_order": "ferromagnetic", "kind_of_order_is_decided_in_this_method": false}, "notes_on_the_results": {"notes": ["Spin–orbit coupling is added to the collinear state by second variation. In r²SCAN the spin moments within atomic spheres are Mo 1.74, F 0.04 μB. This calculation leaves out the U, so its moments and gap differ from the ground state's. Without spin–orbit coupling, and on a rough k-mesh, the gap is about 2.8 eV.", "The easy axis is c. Spins at right angles to it, along [1 −1 0], cost 0.75 meV per magnetic atom more, so K = 0.78 MJ/m³, to within about 0.01 from the k-points and their smearing.", "In meV per magnetic atom, the energy along [1 −1 0] less that along c is made of +0.76 from spin–orbit coupling in second variation and +0.00 from the dipolar fields between the atoms (without a sample's shape). Half the change in each element's spin–orbit energy is Zn +0.00, In +0.00, Mo +0.76, F +0.01. That splits what two elements cause together equally between them, and would add up to the first part if second order were exact.", "Orbital moments are means over a site's atoms, projected on orthogonalised (Löwdin) atomic orbitals, in second variation, and positive where parallel to the atom's spin.", "The dipolar part is summed over the spin density of the run without spin–orbit coupling. It leaves out each atom's field on itself, taking an atom to be all the points that lie nearest to it.", "In its projected form, r²SCAN sees the spin density only along the direction that is being tested, so a tilt of the spins away from that direction has no exchange field.", "The finest k-mesh has 648 points, with a smearing of 0.05 eV. The directions are compared by their free energies at that smearing. The PAW data and the cutoff, of 627 eV, are the defaults of the DFT code.", "The remaining notes are on the crystal's structure and ground state.", "The lowest calculated mixture of competing phases rests on the fitted energy of Mo, with which that metal's compounds are usually off by 0.1 eV for each of its atoms, and seldom by over 0.3. Alloys and other metal-rich compounds of Mo are left out in r²SCAN+U, and one of them might lower the mixture.", "The magnetic order is undecided, since the lowest states are too close to rank with confidence.", "The gap depends on the order: in r²SCAN+U and on the same k-points, another state, with opposed spins and no net moment, has a gap that is 0.21 eV wider."]}, "run_times": {"this_property": ["r²SCAN single point (9 atoms, 81 k-points, spin-polarised): 15 s on 4 vCPUs (Intel Xeon).", "NumPy and SciPy, dipolar sum over the spin density: 5 s on 4 vCPUs (Intel Xeon).", "r²SCAN single point with force-theorem magnetic anisotropy, continued from the converged state (9 atoms, 81 k-points, 648-point k-mesh for the non-self-consistent bands, spin-polarised): 73 s on 4 vCPUs (Intel Xeon).", "Together these used 6.2 vCPU-minutes."]}}